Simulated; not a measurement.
{"step": "Rh(CH2CHCH2)(CO)* → Rh(CH2CHCH2)* + CO*", "face": "MnP-type RhSi(011)", "about": "Part of a network of reactions for the thermal atomic layer deposition of RhSi on itself. The slab was cut from the crystal at rev-vdW-DF2's lattice (a = 5.570, b = 3.107, c = 6.393 Å), and is 7.0 Å thick, with its lowest 50% of atoms held and Si outermost. In rev-vdW-DF2 it had the lowest surface energy of 38 endings of 9 low-index faces that aren't polar, each in its smallest cell, at chemical potentials midway between those of the film's equilibria with its two neighbouring solids. In rev-vdW-DF2's tests of this slab with Cl, CO and an adatom, a finer k-mesh than the energies' moved an energy of adsorption by up to 0.02 eV (1.2%), and more held layers by 0.05 eV (3.8%), where the percentages are of those energies' mean size. The film is taken to be this form of the crystal, though it may grow in another, or be amorphous.", "method": "Plane-wave PAW DFT in our DFT code. rev-vdW-DF2 made the structures and vibrations, from starts that learned potentials proposed, and r²SCAN+rVV10, optB88-vdW and RPBE are single points on those structures. optB88-vdW is close kin to rev-vdW-DF2, so their agreement shows little, and RPBE has no dispersion, so it binds large fragments too weakly. A star marks what is adsorbed. Each fragment is alone in its cell on a clean face, where a film that grows is crowded and rough. Energies are electronic, with no zero-point energy unless they say so. The slab is Rh48Si48, with its lowest 48 atoms held, in a cell of 1.58 nm² by 25 Å, with a dipole correction. Its k-mesh is 2×2 shifted for structures and 2×2 shifted for energies, which are extrapolated from a Gaussian smearing of 0.2 eV. Each energy had a search for lower electronic states. rev-vdW-DF2's also tested for a magnet, and the other methods have spin only where it found one. Wavenumbers are with the slab held still, so by the reduced mass the stretch of a bond to one of its atoms is too low, by up to about half where that atom is much the lighter. Reactants and products are each at their lowest found, and apart, from runs that aren't among those timed here. Atoms count as bonded within 1.22 times the sum of their covalent radii plus 0.1 Å, and hollows of different stacking aren't told apart.", "search": "The learned potential PET-MAD began 18 scans and 40 guesses with the bonds half made, and refined the lowest, which it also tried at 24 other places. Another learned potential climbed from 32 copies of the lowest tops. DFT tried 2 of the lowest paths, and a lower one may exist. Moves between sites and conformers are taken to be faster than the step. One calculator jumped between all these structures, which is the likely cause of any warning on its trajectory's energy.", "known_errors": ["Against 15 barriers of small molecules on Ru, Rh, Ir and NiAl, derived from measurements (three are those of functionals that match molecular beams, one of them RPBE), the mean absolute error was 0.41 eV (46% of the mean size) in rev-vdW-DF2, 0.50 (55%) in r²SCAN+rVV10, 0.35 (39%) in optB88-vdW and 0.16 (18%) in RPBE. On average rev-vdW-DF2 put the 7 from the gas 0.56 eV (77%) too low, the 5 splittings on the surface 0.29 eV (31%) too low and the 3 recombinations 0.28 eV (22%) too high. In rev-vdW-DF2, 29 differences between them of over 0.2 eV (0.87 on average) were 58% off, and 86% had the right sign. So rev-vdW-DF2 missed our pass mark (0.2 eV and 25%, with differences under 50% off and 85% right in sign). RPBE met it. Trends between faces are barely tested. No measured case had a halogen, a precursor or a large ligand, or was on Mo or a silicide.", "In all 26 whole reactions that were checked against tabulated enthalpies (of metal halides, carbonyls and RuO₄), all four methods put the way from the gaseous precursor to the film too far uphill, by a mean 1.6 to 1.9 eV a molecule (47% to 57% of the mean size). Their spread doesn't show this error, and how it's shared among the steps is unknown.", "A random 162 steps were searched again on PET-MAD alone, about three times as hard and from another seed. In rev-vdW-DF2 its top was over 0.1 eV lower (about 14% of a typical barrier) in 24, and that much higher in 11. Only 10 of the lower ones were converged saddles that lead to the products, and those were at most 0.5 eV lower.", "As a test of the program alone, VASP made r²SCAN+rVV10 single points on the same structures for 1099 steps of smaller fragments without spin. Its barriers differed from our DFT code's by a mean 0.004 eV (0.6% of their mean size), and by at most 0.03."], "outcome": "On the lowest proposed path DFT couldn't converge this step's saddle, so the barrier is only an estimate, which may be too high or too low. The top is no stationary point: DFT relaxed it with its reacting coordinates held where PET-MAD's path was highest, and with springs on any other bond within the adsorbate that was about to part. ", "reaction_energy_eV": {"rev-vdW-DF2": 0.4, "r²SCAN+rVV10": 0.49, "optB88-vdW": 0.44, "RPBE": 0.36, "range": "0.13 eV, 31% of their mean size (0.09 eV without RPBE)", "signs": "agree"}, "in_rev-vdW-DF2": {"apart": {"Rh(CH2CHCH2)(CO)*": "Rh to 4 Rh and 2 Si; C to 1 Si", "Rh(CH2CHCH2)*": "Rh to 4 Rh and 2 Si", "CO*": "C to 2 Rh"}, "at_the_top": {"bonds_to_the_slab_Å": {"Rh1–Si(s)": [2.31, 2.39], "Rh1–Rh(s)": [2.73, 2.76, 2.83, 2.91], "C7–Si(s)": [1.94], "C10–Rh(s)": [2.09, 2.11]}, "own_bonds_Å": {"Rh1–C2": 2.18, "Rh1–C5": 2.27, "C2–C5": 1.41, "C5–C7": 1.51, "C10–O11": 1.17}, "bader_charge_e": -1.22, "bader_charges_e": {"Rh1": -0.29, "C2": -0.12, "C5": -0.09, "C7": -0.6, "C10": 0.81, "O11": -1.09}, "work_function_eV": {"clean": 4.84, "with_it": 4.74}, "d_band_centre_of_the_bonded_atoms_when_clean_eV": -2.07, "largest_move_of_a_slab_atom_Å": 0.36, "wavenumbers_cm-1": "88 94 108 125 133 138 161 185 204 303 312 357 374 395 507 662 694 834 848 867 1001 1084 1144 1223 1354 1386 1462 1815 2941 2997 3013 3021 3096"}}, "run_times": ["a search for a fragment's poses with the learned potential PET-MAD (107 atoms): 766 s on 16 vCPUs (AMD EPYC).", "a search for a step's saddles with the learned potential PET-MAD (107 atoms): 934 s on 16 vCPUs (AMD EPYC).", "rev-vdW-DF2 search for a saddle and its ends in our DFT code, with the learned potential PET-MAD choosing the steps, 2 runs (107 atoms): 496 to 10,929 s each on 16 vCPUs (AMD EPYC, Intel Xeon).", "rev-vdW-DF2 relaxation of a slab in our DFT code (96 atoms): 34 s on 16 vCPUs (AMD EPYC).", "rev-vdW-DF2 single point on a slab in our DFT code, with a search for lower electronic states, 3 runs (96 to 107 atoms): 30 to 345 s each on 16 vCPUs (AMD EPYC).", "r²SCAN+rVV10 single point on a slab in our DFT code, with a search for lower electronic states, 2 runs (96 to 107 atoms): 138 to 1,311 s each on 16 vCPUs (AMD EPYC, Intel Xeon).", "optB88-vdW single point on a slab in our DFT code, with a search for lower electronic states, 2 runs (96 to 107 atoms): 26 to 94 s each on 16 vCPUs (AMD EPYC, Intel Xeon).", "RPBE single point on a slab in our DFT code, with a search for lower electronic states, 2 runs (96 to 107 atoms): 19 to 117 s each on 16 vCPUs (AMD EPYC, Intel Xeon).", "searches for saddles and their ends with a learned potential, and not DFT (107 atoms): 41 s on one shared H100.", "rev-vdW-DF2 force constants of an adsorbate by finite differences in our DFT code, 2 runs (107 atoms): 961 to 974 s each on 16 vCPUs (AMD EPYC, Intel Xeon)."]}